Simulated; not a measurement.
{"formula": "Li2HfN2", "space_group": "P-3m1", "property": "orbital make-up of the electronic states", "method": {"name": "r²SCAN, with Löwdin's projections of the states", "program": "our DFT code", "known_error": "In our tests on 61 crystals, our DFT code and VASP agreed within 0.05 eV on a centre and 1 point on a share nine times in ten, but another choice of orbitals often changes a share by 10 to 60% of itself, and typically moves a centre by 0.1 eV, or by 0.3 for an early metal's d and 0.7 for a metal's p."}, "notes": ["Our DFT code projects the states on free atoms' orbitals, made orthogonal by Löwdin's method, and our own script averages over energy, so counts and shares are approximate.", "A shell's centre is the mean energy of the middle 80% of its filled states, over all its element's atoms, and its marks are the means around their 10% and 90% points. Its count includes its share of the bonds, so a formally empty shell has one too.", "What a shell has below the lowest energy that is counted, as in the 2s bands of N, O and F, is left out, so its count can be short.", "Energies are from the valence-band top, and states are counted down to −12 eV. A shell may have gaps between its marks, so its centre is a mean and needn't be a level. Weight in a distant band can pull a mark far out, and the centre too.", "The shares of the highest filled and the lowest empty state are means over any states that are degenerate with them. Those within 0.3 eV can differ, since a flatter band nearby can outweigh that state.", "The rest of the states lies in shells that aren't named, such as most elements' outer s, or in no orbital, as between the atoms. Most metals' empty p shells aren't projected on, so their neighbours' counts and shares take in part of that weight.", "These states are calculated without spin–orbit coupling, which would split Hf 5d.", "The remaining notes are on the crystal's structure and ground state.", "The gap in r²SCAN is typically 20 to 30% too narrow, by our tests."], "structure": {"cell": {"a": 3.244, "c": 5.423}, "sites": [["Li", "2d", "1/3", "2/3", 0.3835], ["Hf", "1a", 0, 0, 0], ["N", "2d", "1/3", "2/3", 0.7784]], "relaxed_in": "r²SCAN", "starting_structure": "a calculated one from the Materials Project"}, "values": {"filled_shells": {"Hf 5d": {"electrons_per_atom": 2.1, "centre_eV": -3.09, "lower_mark_eV": -4.4, "upper_mark_eV": -1.8}, "N 2p": {"electrons_per_atom": 4.5, "centre_eV": -2.37, "lower_mark_eV": -4.0, "upper_mark_eV": -0.8}}, "shares_within_0.3_eV_of_the_valence_band_top_percent": {"N 2p": 94, "Hf 5d": 3, "the rest": 3}, "shares_within_0.3_eV_of_the_conduction_band_bottom_percent": {"Hf 5d": 68, "N 2p": 20, "the rest": 12}, "shares_of_the_highest_filled_state_percent": {"N 2p": 97, "the rest": 3}, "shares_of_the_lowest_empty_state_percent": {"Hf 5d": 72, "N 2p": 17, "the rest": 10}}, "ground_state": {"method": "r²SCAN", "program": "our DFT code", "energy_above_hull_meV_per_atom": 0, "magnetic_order": "none"}, "run_times": {"this_property": ["Our DFT code, r²SCAN single point with density of states (5 atoms, 405 k-points, 4,000-point k-mesh for the density of states): 15 s on 4 vCPUs (Intel Xeon)."]}}